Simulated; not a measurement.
{"formula": "YTiSb", "space_group": "I4/mmm", "property": "relaxed structure and formation energy", "method": {"name": "r²SCAN", "program": "dft", "known_error": "On compounds other than oxides and halides in our tests, it missed measured formation enthalpies by 0.06 eV per atom and volumes by 1.6% on average. Its competing phases and elements may have used any of our builds. Put on one zero, their energies agreed within 0.13 meV per atom in nine of ten, but about one magnetic run in fifty ended in another state."}, "notes": ["A learned potential took the relaxation's first steps, and DFT finished it. No distortion of lower symmetry was looked for, except any that an order of spins or orbitals brings, so the crystal may be unstable against one.", "The values with spin–orbit coupling rest on a further run, with no atom moved and the spins started along c. All the others leave it out.", "The hull is built from a list of measured and predicted phases of these elements, in the same method. Most of those were relaxed by a learned potential and then loosely by DFT, which in a few left the potential's cell as it was.", "In our tests the cohesive energies of 22 transition metals missed by 0.4 eV per atom on average, and a compound carries its elements' errors in proportion.", "The states at the Fermi level are averaged over about 0.1 eV.", "Our list of phases has no other structure of this formula, so none was compared.", "r²SCAN can give a metal moments that are too large, or that the real one lacks, and can choose the wrong order."], "values": {"formation_energy_eV_per_atom": -0.879, "energy_above_hull_meV_per_atom": 54, "cohesive_energy_eV_per_atom": 4.66, "band_gap_eV": 0.0, "states_at_fermi_level_per_eV_per_atom": 0.6, "unenhanced_sommerfeld_coefficient_mJ_per_K2_per_mol_of_atoms": 1.41, "density_g_per_cm3": 6.0, "volume_Å3_per_atom": 23.86, "magnetic_order": "antiferromagnetic", "kind_of_order_is_decided_in_this_method": true, "net_moment_μB_per_formula_unit": 0.0, "formation_energy_with_spin_orbit_eV_per_atom": -0.879, "band_gap_with_spin_orbit_eV": 0.0, "states_at_fermi_level_with_spin_orbit_per_eV_per_atom": 0.6, "dimensions_of_bonding": 3, "is_polar": false, "nearest_neighbours_Å": {"Ti–Sb": 2.94, "Y–Sb": 3.09}, "neighbours": {"Y": "5 Sb (4 at 3.09 and 1 at 3.18 Å), 4 Ti at 3.44 Å and 4 Y at 3.91 Å", "Ti": "4 Sb at 2.94 Å, 4 Ti at 3.01 Å and 4 Y at 3.44 Å", "Sb": "4 Ti at 2.94 Å and 5 Y (4 at 3.09 and 1 at 3.18 Å)"}, "lowest_mixture_of_other_formulas": [{"formula": "YSb", "space_group": "Fm-3m", "share_of_atoms": 0.667, "formation_energy_eV_per_atom": -1.399, "structure_is_from": "the Materials Project"}, {"formula": "Ti", "share_of_atoms": 0.333}], "energy_above_that_mixture_meV_per_atom": 54}, "structure": {"cell": {"a": 4.255, "c": 15.815}, "sites": [["Y", "4e", 0, 0, 0.1713], ["Ti", "4c", 0, 0.5, 0], ["Sb", "4e", 0, 0, 0.3721]], "relaxed_in": "r²SCAN", "before_relaxation": {"source": "a calculated one from the Alexandria database", "space_group": "I4/mmm", "cell": {"a": 4.186, "c": 16.082}, "sites": [["Y", "4e", 0, 0, 0.1752], ["Ti", "4c", 0, 0.5, 0], ["Sb", "4e", 0, 0, 0.3748]]}}, "notes_on_the_results": {"notes": ["The formation energy is relative to hcp Y (ferromagnetic in r²SCAN, unlike the real metal; the moments lower that metal by about 40 meV per Y atom), ω-Ti (lower in r²SCAN than its usual form) and rhombohedral Sb.", "The relaxed crystal is itself among the listed phases, one built by analogy with a form of YZrSb."]}, "run_times": {"relaxation_and_ground_state": ["The learned potential PET-MAD, first guess at the structure, which DFT may not use (6 atoms): 10 s on 4 vCPUs (Intel Xeon).", "r²SCAN single point, 9 runs: from 11 s (6 atoms, 400 k-points, light settings) to 48 s (12 atoms, 196 k-points, spin-polarised, light settings) on 4 vCPUs (Intel Xeon), summing to 4.0 min.", "r²SCAN single point, 7 runs (spin-polarised): from 9 s (12 atoms, 200 k-points, light settings) to 92 s (24 atoms, 128 k-points, light settings) on 16 vCPUs, summing to 3.3 min.", "r²SCAN relaxation, 2 runs (spin-polarised): 30 s (6 atoms, 400 k-points, 6 steps) and 35 s (12 atoms, 144 k-points, 5 steps) on 16 vCPUs (Intel Xeon).", "r²SCAN single point with band energies (12 atoms, 320 k-points, bands at 166 k-points, spin-polarised): 60 s on 16 vCPUs (Intel Xeon).", "r²SCAN single point with density of states (12 atoms, 75 k-points, 600-point k-mesh for the density of states, spin-polarised): 16 s on 16 vCPUs (AMD EPYC).", "r²SCAN+SOC single point with density of states (12 atoms, 75 k-points, 600-point k-mesh for the density of states): 48 s on 16 vCPUs (AMD EPYC).", "Together these used 2.0 vCPU-hours."]}}